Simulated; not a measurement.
{"formula": "Ca2Mn2O7", "space_group": "P-1", "property": "electric field gradients and quadrupole couplings", "method": {"name": "r²SCAN+U (U = 1.7 eV on Mn)", "program": "dft", "known_error": "In our tests on 74 crystals, none a known magnet or with a U, 83 quadrupole couplings lay typically 10% from the measured ones, but small ones can be far off, and in four salts with nearly degenerate d orbitals Fe's Mössbauer splittings were mostly 1.6 to 3 times too large."}, "notes": ["The gradients are for atoms at rest. Vzz is the tensor's principal value of largest size. A coupling is the size of eQVzz/h, for the isotope's tabulated quadrupole moment Q (Stone, IAEA, INDC(NDS)-0833, 2021). A site's number counts its element's sites in the structure's order.", "The gradients are those of the magnetic state, whose order, uneven filling of the orbitals or slight distortion can give a site a gradient or an asymmetry that the structure's symmetry forbids. Where it makes a site's atoms differ, the largest is given. An NQR line leaves out the hyperfine field of that order, which would split it.", "The remaining notes are on the crystal's structure and ground state.", "In our tests on oxides, the gap in r²SCAN with a U missed measured ones by 0.5 eV on average, and was about as often too wide as too narrow.", "r²SCAN+U can choose the wrong magnetic order, or give one to a crystal that really has none."], "caution": "Some of these results are doubtful; see the notes after them.", "values": {"sites": {"Ca1": {"Vzz_1e21_V_per_m2": -2.86, "asymmetry": 0.87, "isotope": "43Ca", "quadrupole_coupling_size_MHz": 2.82, "highest_NQR_line_MHz": 0.556}, "Ca2": {"Vzz_1e21_V_per_m2": -2.63, "asymmetry": 0.58, "isotope": "43Ca", "quadrupole_coupling_size_MHz": 2.59, "highest_NQR_line_MHz": 0.536}, "Mn1": {"Vzz_1e21_V_per_m2": -1.95, "asymmetry": 0.67, "Vzz_axis": "at 88° to its shortest bond (to O)", "isotope": "55Mn", "quadrupole_coupling_size_MHz": 15.6, "highest_NQR_line_MHz": 4.35}, "Mn2": {"Vzz_1e21_V_per_m2": 1.44, "asymmetry": 0.71, "Vzz_axis": "at 44° to its shortest bond (to O)", "isotope": "55Mn", "quadrupole_coupling_size_MHz": 11.5, "highest_NQR_line_MHz": 3.19}, "O1": {"Vzz_1e21_V_per_m2": 5.68, "asymmetry": 0.75, "isotope": "17O", "quadrupole_coupling_size_MHz": 3.51, "highest_NQR_line_MHz": 0.968}, "O2": {"Vzz_1e21_V_per_m2": 7.52, "asymmetry": 0.06, "isotope": "17O", "quadrupole_coupling_size_MHz": 4.66, "highest_NQR_line_MHz": 1.4}, "O3": {"Vzz_1e21_V_per_m2": 7.65, "asymmetry": 0.26, "isotope": "17O", "quadrupole_coupling_size_MHz": 4.74, "highest_NQR_line_MHz": 1.4}, "O4": {"Vzz_1e21_V_per_m2": -7.73, "asymmetry": 0.99, "isotope": "17O", "quadrupole_coupling_size_MHz": 4.79, "highest_NQR_line_MHz": 1.27}, "O5": {"Vzz_1e21_V_per_m2": 8.14, "asymmetry": 0.08, "isotope": "17O", "quadrupole_coupling_size_MHz": 5.04, "highest_NQR_line_MHz": 1.51}, "O6": {"Vzz_1e21_V_per_m2": -7.82, "asymmetry": 0.97, "isotope": "17O", "quadrupole_coupling_size_MHz": 4.84, "highest_NQR_line_MHz": 1.29}, "O7": {"Vzz_1e21_V_per_m2": 8.65, "asymmetry": 0.75, "isotope": "17O", "quadrupole_coupling_size_MHz": 5.36, "highest_NQR_line_MHz": 1.48}}}, "structure": {"cell": {"a": 6.619, "b": 6.881, "c": 6.911, "alpha": 87.23, "beta": 63.37, "gamma": 84.01}, "sites": [["Ca", "2i", 0.2286, 0.4329, 0.23], ["Ca", "2i", 0.2464, 0.8479, 0.8325], ["Mn", "2i", 0.2284, 0.9355, 0.3568], ["Mn", "2i", 0.3034, 0.3406, 0.7352], ["O", "2i", 0.0384, 0.9121, 0.6318], ["O", "2i", 0.1463, 0.1951, 0.9372], ["O", "2i", 0.1619, 0.4459, 0.6029], ["O", "2i", 0.2447, 0.7753, 0.179], ["O", "2i", 0.3743, 0.5157, 0.8533], ["O", "2i", 0.3833, 0.1227, 0.2482], ["O", "2i", 0.4536, 0.7985, 0.4336]], "relaxed_in": "r²SCAN+U (U = 1.7 eV on Mn)", "starting_structure": "a guess, made by putting other elements into another crystal's structure, and relaxing or resizing it with learned potentials"}, "ground_state": {"method": "r²SCAN+U", "program": "dft", "energy_above_hull_meV_per_atom": 104, "magnetic_order": "antiferromagnetic", "kind_of_order_is_decided_in_this_method": false}, "notes_on_the_results": {"notes": ["By Löwdin's projections, Mn1's d orbitals hold 5.05 electrons, and dxy + dx²−y² − (dxz + dyz)/2 − dz² is −0.17, with z along the axis of Vzz; Mn2's d orbitals hold 5.07 electrons, and dxy + dx²−y² − (dxz + dyz)/2 − dz² is +0.04, with z along the axis of Vzz. These counts move charge from anions to cations, so they compare only between sites with like neighbours, and to about 0.03 electron. A positive imbalance makes Vzz more positive, but uneven p orbitals, which aren't counted, often outweigh it.", "Where the asymmetry is near 1, Vzz's sign and axis say little.", "The remaining notes are on the crystal's structure and ground state.", "The magnetic order is undecided, since the lowest states are too close to rank with confidence.", "The gap depends on the order: in r²SCAN+U and on the same k-points, another state, with a net moment of 4.0 μB per formula unit, has a gap that is 0.38 eV narrower.", "The electrons with a U may settle in several states, and this is the lowest that a search found in this cell."]}, "run_times": {"this_property": ["r²SCAN+U single point with electric field gradients (22 atoms, 180 k-points, spin-polarised): 2.0 min on 16 vCPUs (AMD EPYC).", "r²SCAN+U single point (22 atoms, 180 k-points, spin-polarised): 2.0 min on 16 vCPUs (AMD EPYC).", "Together these used 63 vCPU-minutes."]}}